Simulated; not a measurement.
{"formula": "KSb", "space_group": "P2_1/c", "property": "the gap's shift by zero-point motion and by warming, and its slope", "method": {"name": "the gap with temperature, starting from the crystal as relaxed in r²SCAN+rVV10", "program": "VASP 6.6.1; our DFT code; the learned potential PET-OMAD; the learned potential PET-MAD", "settings": {"functional": "r2SCAN"}, "run_in": "r²SCAN", "in_general": "Second-order perturbation theory (Allen, Heine and Cardona, non-adiabatic) shifts the ground state's band edges by PBEsol's or r²SCAN's harmonic phonons, corrected for long polar waves. Thermal expansion comes from a learned potential, which relaxes the crystal itself, and its effect from the ground state's method. Anharmonicity, spin–orbit coupling and excitons are omitted. PBE's zero-point shifts mostly lie within 25% of measured ones (Miglio and others, 2020), and slopes are usually too gentle. A run that names no functional takes r²SCAN where the tool allows that for the crystal, and otherwise PBEsol. In our tests on 15 crystals, r²SCAN's zero-point shifts were 40% over measured ones at the median. PBEsol's shifts are ABINIT's or Quantum ESPRESSO 7.5's, with our own pseudopotentials. r²SCAN's are VASP's, from displaced supercells. Our scripts join the sums and work out α, the expansion, supercells' force constants and, outside ABINIT, the longest waves."}, "caution": "Some of these results are doubtful; see the notes after them.", "values": {"zero-point_shift_of_the_gap_with_r²SCAN's_phonons_in_meV": null, "shift_of_the_gap_at_300_K_from_the_static_crystal's_with_r²SCAN's_phonons_in_meV": null, "change_of_the_gap_with_temperature_near_300_K_with_r²SCAN's_phonons_in_meV/K": null, "change_of_the_gap_with_temperature_near_300_K_at_a_fixed_lattice_with_r²SCAN's_phonons_in_meV/K": null, "zero-point_shift_of_the_gap_at_a_fixed_lattice_with_r²SCAN's_phonons_in_meV": null, "shift_of_the_gap_at_300_K_at_a_fixed_lattice_with_r²SCAN's_phonons_in_meV": null, "band_gap_at_300_K_with_r²SCAN's_phonons_in_eV": null, "Fröhlich_coupling_α_of_the_more_strongly_coupled_carrier_with_r²SCAN's_phonons": null}, "structure": {"cell": {"a": 7.149, "b": 6.932, "c": 13.352, "beta": 115.02}, "sites": [["K", "4e", 0.2205, 0.0992, 0.3313], ["K", "4e", 0.2403, 0.6675, 0.5325], ["Sb", "4e", 0.3175, 0.1677, 0.6217], ["Sb", "4e", 0.3207, 0.5995, 0.2869]], "relaxed_in": "r²SCAN+rVV10", "starting_structure": "a measured one from the Crystallography Open Database"}, "notes_on_the_results": {"notes": ["The gap with temperature, by the non-adiabatic theory of Allen, Heine and Cardona in VASP, with r²SCAN's electrons and harmonic phonons in the ground state's own cell: not settled. In r²SCAN a phonon branch is imaginary or nearly so between the wave vectors that were calculated. Either the crystal is close to a distortion or the interpolation fails, and harmonic averages can't be trusted. What was calculated follows, but may be far off, and counts as no value. Between the ground state's band edges this calculation has a gap of 0.95 eV.", "At a fixed lattice, zero-point motion moves the valence edge (at a point near k = (0.12, 0, 0.25)) by +37 meV and the conduction edge (at a point near k = (0.25, 0, −0.06)) by −27, and so the gap by −64. At 300 K these are +97, −83 and −180 meV.", "For comparison, the long-range field of polar phonons alone would bind a hole by 24 meV (α = 1.7, with ⟨√m⟩² = 1.6 electron masses), and an electron by 12 meV (α = 0.9, with ⟨√m⟩² = 0.46 electron masses). That is Fröhlich's αħω, with ε∞ = 7.2, ε₀ = 10.1 and a mean polar phonon of 14 meV. The Born charges and ε∞ are by perturbation theory in our DFT code, with r²SCAN.", "The phonons' mean energy is 12 meV. The atoms' root mean square displacements along one axis at 0 and 300 K are, in pm: K 6.9 and 18.0; Sb 4.6 and 15.5.", "The thermal expansion is by the quasi-harmonic approximation to first order, in the learned potential PET-OMAD, on a structure that the potential relaxed and DFT didn't. Put on the ground state's own cell, it changes the volume by +0.57% at 0 K and +2.32% at 300 K, by which temperature it has changed a by +0.77%, b by +1.06% and c by +0.44%. In r²SCAN+rVV10 that moves the gap by −6 and −30 meV, with a slope of −0.094 meV/K near 300 K. A second learned potential, PET-MAD, gives its own expansion, likewise of a structure that it relaxed, by which the gap in r²SCAN+rVV10 moves by −6 and −32 meV, with a slope of −0.100 meV/K. Such potentials' expansions are typically 10 to 20% off measurement, and they often err on which axis expands more.", "In all, the gap lies −70 meV from the static crystal's at 0 K, and −210 meV at 300 K. Near 300 K it changes by −0.576 meV/K: −0.482 by vibrations and −0.094 by expansion. With r²SCAN+rVV10's static gap of 0.94 eV, that leaves 0.73 eV at 300 K. None of these shifts is settled.", "The phonons were calculated in one supercell, of 64 atoms and with one wave vector for its electrons, and interpolated to a mesh of 10×12×6, with a correction for longer polar waves. Halving that mesh moves the shifts at 0 and 300 K by 13 and 10 meV, and the slope by 0.10 meV/K, so they are rough. The sum's broadening, of 20 meV, makes the polar phonons' part of the slope a tenth or two too steep. The valence edge's shift was taken 0.10 Å⁻¹ from it, at the nearest point that the sums' meshes hold, which makes it less sure. The conduction edge's shift was taken 0.04 Å⁻¹ from it, at the nearest point that the sums' meshes hold, which makes it less sure. Some phonons come out imaginary or next to zero from the interpolation, and the imaginary ones are left out. K moves so far that anharmonicity, which is left out, probably matters at 300 K. Spin–orbit coupling is left out, which with Sb can change an edge and its shift.", "A second run, in a wider supercell, could outlast the 20 hours that a run is given here."], "on_the_method": {"caveats": ["A second learned potential, PET-MAD, gives its own expansion, likewise of a structure that it relaxed, by which the gap in r²SCAN+rVV10 moves by −6 and −32 meV, with a slope of −0.100 meV/K. Such potentials' expansions are typically 10 to 20% off measurement, and they often err on which axis expands more."]}}, "run_times": {"this_calculation": ["Our DFT code, r²SCAN single point (16 atoms, 48 k-points): 39 s on 4 vCPUs (Intel Xeon).", "Our DFT code, r²SCAN DFPT permittivity and Born charges with their ground state (16 atoms, 48 k-points, further k-points of its own for the field's response): 3.3 min on 16 vCPUs (Intel Xeon).", "The learned potential PET-OMAD, relaxation, and quasi-harmonic phonons in supercells (16-atom unit cell): 55 s on 16 vCPUs (Intel Xeon).", "Our DFT code, r²SCAN+rVV10 single point, 7 runs (16 atoms, 72 k-points): 7 to 13 s each on 16 vCPUs, summing to 70 s.", "Our DFT code, r²SCAN+rVV10 single point with band energies, 8 runs (16 atoms): from 8 s to 18 s (both of those: 36 k-points, bands at 43 k-points) on 16 vCPUs, summing to 89 s.", "The learned potential PET-MAD, relaxation, and quasi-harmonic phonons in supercells (16-atom unit cell): 68 s on 16 vCPUs (Intel Xeon)."]}}